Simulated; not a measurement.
{"formula": "K2AgMnCl5", "space_group": "Cmc2_1", "property": "magnetic ordering temperature, exchange couplings and magnons", "method": {"name": "r²SCAN+U+rVV10 (U = 1.7 eV on Mn) fit to collinear orders' energies, with a classical Monte Carlo", "program": "The DFT code and UppASD 6.0.2", "known_error": "On oxides and fluorides with a U it was mostly too low, and came within a quarter of the measured ordering temperature for 7 of 9 in our first test but only 1 of 11 in a second, where it gave 0.1 to 2 times the measured one, and it was far too high for a ferromagnetic iodide."}, "notes": ["The couplings are from the energies of collinear orders, with the relaxed crystal held. 12 runs were made, in cells of up to 36 atoms. The k-meshes have 10 to 24 points.", "The Curie–Weiss temperature is much rougher than an ordering temperature, and can have the wrong sign where couplings compete.", "A coupling's neighbours are the number of such pairs that an atom of its first site has, on average.", "With the same couplings, quantum spins S would have mean-field and Curie–Weiss temperatures (S + 1)/S times as large as these classical ones.", "With a U the couplings and magnons may still be too strong. Classical spins order too low, which can hide that in the temperature.", "The remaining notes are on the crystal's structure and ground state.", "In our tests on five chlorides and bromides, the gap in r²SCAN with a U was up to 1.5 eV too narrow.", "r²SCAN+U+rVV10 can choose the wrong magnetic order, or give one to a crystal that really has none."], "caution": "Some of these results are doubtful; see the notes after them.", "structure": {"cell": {"a": 4.188, "b": 18.137, "c": 11.844}, "sites": [["K", "4a", 0, 0.1267, 0], ["K", "4a", 0, 0.1092, 0.3721], ["Ag", "4a", 0, 0.2275, 0.6718], ["Mn", "4a", 0, 0.4112, 0.2127], ["Cl", "4a", 0, 0.0372, 0.6396], ["Cl", "4a", 0, 0.3177, 0.0436], ["Cl", "4a", 0, 0.2968, 0.3287], ["Cl", "4a", 0, 0.3657, 0.6846], ["Cl", "4a", 0, 0.4807, 0.3887]], "relaxed_in": "r²SCAN+U+rVV10 (U = 1.7 eV on Mn)", "starting_structure": "a calculated one from the Alexandria database"}, "values": {"neel_temperature_K": 6.6, "mean_field_temperature_K": 47, "curie_weiss_temperature_K": -48, "model_keeps_the_order": true, "magnon_bandwidth_meV": 4.9, "fastest_magnon_speed_km_per_s": 3.1, "mean_spins_with_what_they_induce_μB": {"Mn": 5.0}, "chief_couplings": [{"pair": "Mn–Mn", "distance_Å": 4.19, "neighbours": 2, "spins": "opposed", "J_meV": -5.97}, {"pair": "Mn–Mn", "distance_Å": 6.74, "neighbours": 2, "spins": "parallel", "J_meV": 0.02}, {"pair": "Mn–Mn", "distance_Å": 7.94, "neighbours": 4, "spins": "opposed", "J_meV": -0.07}, {"pair": "Mn–Mn", "distance_Å": 8.58, "neighbours": 4, "spins": "half opposed", "J_meV": -0.04}]}, "ground_state": {"method": "r²SCAN+U+rVV10", "program": "dft", "energy_above_hull_meV_per_atom": 32, "magnetic_order": "antiferromagnetic"}, "notes_on_the_results": {"notes": ["They are fitted to E = −Σ J e·e over pairs of unit vectors, so a positive J favours parallel spins. There are 4 couplings, out to 8.6 Å, which take in those of longer bonds. The fit has no separate term for one bond within that reach, at 8.38 Å, so its coupling is either missing or taken in by others. The fit misses the energies by 0.01 meV per spin, where those energies span 12 meV per spin.", "All of one atom's couplings add up to: Mn +12.2 meV. In such a sum each counts as positive where it favours this order. In the model, parallel spins lie 12 meV per spin above this order, with the structure held.", "In the model this order is stable against every small turn, so no spiral, canting or other order lies lower.", "In one direction its order has next to no stiffness, since its layers or chains are hardly coupled or since couplings cancel, and a lone layer or chain of such spins never quite orders. So the Monte Carlo's figure is only an estimate: the temperature at which the order spreads across the finite sample that was simulated, or across one of its layers. Whether and where the real crystal orders would depend on its anisotropy and on quantum fluctuations, which are left out.", "The magnons are from linear spin-wave theory without anisotropy. The long waves' speed in the slowest direction couldn't be settled.", "The remaining notes are on the crystal's structure and ground state.", "The crystal's relaxation moved far from the starting structure."]}, "run_times": {"this_property": ["r²SCAN+U+rVV10 single point, 11 runs (spin-polarised): from 11 s (18 atoms, 24 k-points) to 50 s (36 atoms, 12 k-points) on 16 vCPUs, summing to 5.9 min.", "r²SCAN+U+rVV10 single point (18 atoms, 24 k-points, spin-polarised): 67 s on 4 vCPUs (Intel Xeon).", "UppASD, classical Heisenberg Monte Carlo temperature scan with the model's ground state and spin waves (4 spins and 24 couplings per cell, supercells of some thousands of spins): 54 s on 16 vCPUs (AMD EPYC).", "Together these used 1.9 vCPU-hours."]}}